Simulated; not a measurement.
{"formula": "Ti2Pt2SnSi", "space_group": "Pm", "property": "Bader charges", "method": {"name": "r²SCAN, with Bader's analysis of the density", "program": "our DFT code", "known_error": "In our tests on over 100 crystals, our DFT code's and VASP's mean charges of an element differed by 0.01 e in the median, and by about 0.3 e at most, in perchlorates, where our DFT code's match a calculation with all the electrons."}, "notes": ["Sites are numbered by element in the order of the structure's list, and are given only where an element's atoms differ by 0.05 e or more.", "A Bader charge is not an oxidation state: in a salt it's usually smaller, and in an alloy it also counts how the atoms share the space.", "Our own script averages the atoms' charges, and gives any maximum of the density on a bond between two like atoms of a non-metal or metalloid to those atoms.", "The values leave out spin–orbit coupling.", "The remaining notes are on the crystal's structure and ground state.", "In an intermetallic compound, boride, carbide or silicide of a transition metal, the gap in r²SCAN can be too wide as well as too narrow.", "With spin–orbit coupling a gap in r²SCAN is usually too narrow, so it needn't be nearer the real one than the gap without."], "caution": "The crystal's structure or ground state is in some doubt; see the notes after the results.", "structure": {"cell": {"a": 10.441, "b": 4.257, "c": 10.469, "beta": 109.44}, "sites": [["Ti", "1a", 0, 0, 0], ["Ti", "1a", 0.2426, 0, 0.7536], ["Ti", "1a", 0.4903, 0, 0.4848], ["Ti", "1a", 0.751, 0, 0.2467], ["Ti", "1b", 0.1201, 0.5, 0.3632], ["Ti", "1b", 0.3687, 0.5, 0.1199], ["Ti", "1b", 0.627, 0.5, 0.8765], ["Ti", "1b", 0.8658, 0.5, 0.6202], ["Pt", "1a", 0.239, 0, 0.9987], ["Pt", "1a", 0.4962, 0, 0.7466], ["Pt", "1a", 0.7326, 0, 0.4838], ["Pt", "1a", 0.9999, 0, 0.2391], ["Pt", "1b", 0.1178, 0.5, 0.6361], ["Pt", "1b", 0.3673, 0.5, 0.357], ["Pt", "1b", 0.635, 0.5, 0.1321], ["Pt", "1b", 0.882, 0.5, 0.8826], ["Sn", "1a", 0.4977, 0, -0.0001], ["Sn", "1a", 0.7478, 0, 0.7452], ["Sn", "1a", 0.9951, 0, 0.4955], ["Sn", "1b", 0.3669, 0.5, 0.6165], ["Si", "1a", 0.2455, 0, 0.243], ["Si", "1b", 0.1203, 0.5, 0.8757], ["Si", "1b", 0.619, 0.5, 0.3671], ["Si", "1b", 0.875, 0.5, 0.1223]], "relaxed_in": "r²SCAN", "starting_structure": "a calculated one from the Open Quantum Materials Database"}, "values": {"mean_charges_e": {"Ti": 1.57, "Pt": -1.9, "Sn": 0.29, "Si": 0.38}, "charges_of_unlike_sites_e": {"Ti1": 1.6, "Ti2": 1.56, "Ti3": 1.57, "Ti4": 1.58, "Ti5": 1.56, "Ti6": 1.57, "Ti7": 1.54, "Ti8": 1.54, "Sn1": 0.28, "Sn2": 0.29, "Sn3": 0.27, "Sn4": 0.32, "Si1": 0.35, "Si2": 0.43, "Si3": 0.4, "Si4": 0.35}, "mean_basin_volumes_Å3": {"Ti": 10.5, "Pt": 25.7, "Sn": 21.2, "Si": 16.1}}, "ground_state": {"method": "r²SCAN", "program": "our DFT code", "energy_above_hull_meV_per_atom": 27, "magnetic_order": "none"}, "notes_on_the_results": {"notes": ["The remaining notes are on the crystal's structure and ground state.", "The ground state's band edges weren't searched for again with spin–orbit coupling, so its gap with that may be too wide."]}, "run_times": {"this_property": ["Our DFT code, r²SCAN single point with Bader charges (24 atoms, 84 k-points): 53 s on 16 vCPUs (Intel Xeon)."]}}